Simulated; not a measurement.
{"formula": "La8Ir4In", "space_group": "C2/m", "property": "plasma frequency and Fermi velocity", "method": {"name": "r²SCAN", "program": "The DFT code and BoltzTraP2 26.3.1", "known_error": "In our tests on 28 metals, its plasma frequencies missed the measured ones by 13% in the median and were mostly too high, most of all in the magnets Fe and FeSn, at 1.7 and 2.6 times the measured."}, "notes": ["BoltzTraP2 interpolated the bands from 2776 irreducible k-points. The sums over the Fermi surface are at 300 K, without spin–orbit coupling. The plasma frequency is Drude's, unscreened. All electrons are taken to have one mean free path λ, which isn't calculated. Correlations that make electrons heavier are left out."], "structure": {"cell": {"a": 18.594, "b": 4.287, "c": 13.394, "beta": 130.95}, "sites": [["La", "4i", 0.0441, 0, 0.6946], ["La", "4i", 0.3178, 0, 0.3936], ["La", "4i", 0.3171, 0, 0.9559], ["La", "4i", 0.3913, 0, 0.7279], ["Ir", "4i", 0.1692, 0, 0.4539], ["Ir", "4i", 0.3269, 0, 0.1799], ["In", "2a", 0, 0, 0]], "relaxed_in": "r²SCAN", "starting_structure": "a calculated one from the Alexandria database"}, "values": {"plasma_frequency_eV": 2.18, "rms_fermi_velocity_1e5_m_per_s": 2.62, "resistivity_times_mean_free_path_1e-16_ohm_m2": 29.1, "lowest_plasma_frequency_eV": 1.79, "highest_plasma_frequency_eV": 2.64, "resistivity_times_mean_free_path_along_best_axis_1e-16_ohm_m2": 20.9, "resistivity_times_mean_free_path_along_worst_axis_1e-16_ohm_m2": 40.6}, "ground_state": {"method": "r²SCAN", "program": "dft", "energy_above_hull_meV_per_atom": 41, "magnetic_order": "none"}, "notes_on_the_results": {"notes": ["The plasma frequency is 2.64 eV along b, 2.03 at 20° from [101] and 1.79 at 3° from [10−1], with a root mean square of 2.18. On their own k-mesh, these sums have 0.82 states per eV and atom at the Fermi level.", "The resistivity times λ is 20.9 × 10⁻¹⁶ Ω m² along b, 32.5 at 21° from the normal to the ab plane and 40.6 along [10−1], with a harmonic mean of 29.1."]}, "run_times": {"this_property": ["r²SCAN single point with band energies, 11 runs (13 atoms, 120 k-points): from 20 s (bands at 60 k-points) to 3.0 min (bands at 925 k-points) on 16 vCPUs, summing to 14 min.", "BoltzTraP2, band interpolation and Boltzmann transport, 5 runs (13 atoms, 8 bands): from 3 s (60 irreducible k-points) to 45 s (2,776 irreducible k-points) on 4 vCPUs (AMD EPYC), summing to 59 s.", "Together these used 3.8 vCPU-hours."]}}